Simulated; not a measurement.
{"material": "MgIr₂ on AlN(10-10)", "family": "contacts to nitride semiconductors", "design": {"semiconductor": "AlN", "face": "(10-10)", "contact": "MgIr2"}, "name": "MgIr₂ on AlN(10-10)", "semiconductor": "AlN", "semiconductor_face": "(10-10)", "contact": "MgIr2", "contact_structure": "relaxed from COD 7222586", "contact_space_group": "P6_3/mmc", "spin": "none, so any magnetic order is left out", "terminating_element": null, "segregated_element": null, "method": "Periodic cells of alternating semiconductor and contact, each with two interfaces and its own orientation of the contact, which takes the strain. The learned potential PET-MAD chose each cell's endings and arrangement. Our DFT code then relaxed all but the semiconductor's middle in r²SCAN (PAW, 480 eV). A barrier joins r²SCAN's Fermi level to the bulk's HSE06 band edges through the electrostatic potential in that middle, with spin–orbit coupling in the valence edge. It and the interface energy are means of the cell's two interfaces. The interface energy is against the bulk semiconductor and the strained contact, whose strain energy is the learned potential's, at the chemical potentials given, which are in the middle of any range that is left free, and against the pure element for any added atoms. That with no reservoir has each cell at the potentials that favour it least, of those that the two crystals allow. A relaxation has settled once its forces are under 0.12 eV/Å and the next step promises under 0.03 eV, or once they are under 0.35 eV/Å and two steps have gained under 0.03 eV.", "check_against_measurements": {"summary": "This method failed its comparison with measurements on such contacts. Against published electron barriers of 13 contacts on GaN and AlN, it was 1.16 eV off (root mean square), though studies of n-type and p-type layers differ by more than that among themselves. Within one study, the difference between two contacts was 1.00 eV off, which is worse than the 0.42 eV of predicting none. AlGaN₂, BN, most compounds and interface energies are unchecked. That comparison came before the search was made to favour stoichiometric faces, and a rerun of most of its cases was still worse than predicting none. The calculated gaps of GaN and AlN are 3.15 and 5.61 eV, against a measured 3.43 (Liu et al., MRS Proceedings) and 6.02 (Physical Review B 82, 075208, 2010). So these values are this method's, and aren't known to be a real contact's.", "properties": {}}, "notes": ["with one cell, the barrier is that of the arrangement found, and another search could give a different one", "every interface is clean and at 0 K; the search lets the outer 3 to 4 Å of each crystal mix, which for a reactive metal can take up most or all of the contact, as that may be only 11 Å thick", "the search is short and can miss the lowest arrangement, and the barriers have no image lowering or band bending", "the k-mesh is shifted to leave out the zone's centre, so states at a band's very edge aren't sampled; a negative barrier means that the Fermi level lies in the band, and its size is rough", "VASP supplied the band edges' small steps from the k-mesh to the true extrema, and the spin–orbit shift", "in choosing the cells, any more or less N than a stoichiometric face has was priced at whichever end of the semiconductor's range of chemical potentials favours it least"], "electron_barrier_eV": 3.17, "hole_barrier_eV": 2.44, "hse06_band_gap_eV": 5.61, "interface_energy_J_per_m2": 2.12, "interface_energy_with_no_reservoir_J_per_m2": 2.54, "values_are": "means over the cells", "cells_without_a_result": 0, "barrier_standard_error_eV": 0.27, "barrier_standard_error_is": "from the 0.27 eV by which such a contact's cells usually scatter", "chemical_potentials_against_the_elements_eV": {"Al": -1.63, "N": -1.63, "Mg": -0.48, "Ir": -0.24}, "cells": [{"contact_face": "(0001)", "contact_strains_percent": [4.2, -3.7], "area_angstrom2": 46.3, "formula": "Al54Ir26Mg18N54", "electron_barrier_eV": 3.17, "hole_barrier_eV": 2.44, "interface_energy_J_per_m2": 2.12, "k_mesh": [6, 4, 1], "largest_force_eV_per_angstrom": 0.115, "relaxation_settled": true, "thickest_mixed_layer_angstrom": 0.0, "contact_atoms": 44, "contact_atoms_over_3.6_angstrom_from_the_semiconductors": 32, "structure_from_the_learned_potential": {"lattice_angstrom": [[0.0, 4.974, 0.0], [-9.318, 0.0, 0.0], [-1.554, 2.493, 39.904]], "species": ["Ir", "Ir", "Ir", "Ir", "Ir", "Ir", "Mg", "Mg", "Ir", "Ir", "Mg", "Mg", "Mg", "N", "Al", "Al", "N", "Al", "N", "N", "N", "Al", "Al", "N", "Al", "Al", "Al", "N", "N", "Al", "N", "N", "Al", "N", "N", "Al", "Al", "Al", "N", "Al", "N", "Al", "N", "Al", "N", "Al", "N", "Al", "N", "Al", "N", "Al", "N", "Al", "N", "Al", "N", "Al", "N", "Al", "N", "Al", "N", "Al", "N", "Al", "N", "Al", "N", "Al", "N", "Al", "N", "Al", "N", "Al", "N", "Al", "N", "Al", "N", "Al", "N", "Al", "N", "Al", "N", "Al", "N", "Al", "N", "Al", "N", "Al", "N", "Al", "N", "Al", "Al", "N", "N", "Al", "N", "N", "Al", "N", "N", "Al", "Al", "Al", "N", "Al", "Al", "N", "N", "N", "Al", "N", "Al", "Al", "N", "Mg", "Mg", "Mg", "Ir", "Ir", "Mg", "Mg", "Ir", "Ir", "Ir", "Ir", "Ir", "Ir", "Mg", "Mg", "Ir", "Ir", "Mg", "Mg", "Ir", "Ir", "Ir", "Ir", "Ir", "Ir", "Mg", "Mg", "Ir", "Ir", "Mg", "Mg"], "cartesian_positions_angstrom": [[-0.458, 4.876, -15.91], [-2.972, 1.152, -15.839], [-5.183, 2.374, -15.868], [-7.651, 3.604, -15.817], [-5.41, 4.946, -15.743], [-0.752, 2.407, -15.265], [-3.332, 3.745, -14.54], [-7.536, 1.121, -14.399], [-6.065, 3.693, -13.562], [-1.549, 0.347, -13.546], [-4.564, 1.209, -13.338], [-8.644, 3.549, -13.226], [-1.727, 2.708, -12.607], [-6.203, 3.052, -11.3], [-6.245, 4.908, -11.262], [-2.963, 4.94, -11.226], [-0.064, 3.103, -11.225], [-0.181, 0.06, -11.202], [-3.024, 3.076, -11.088], [-4.642, 0.597, -10.472], [-7.817, 0.59, -10.43], [-7.784, 2.492, -10.417], [-4.634, 2.507, -10.391], [-1.571, 0.638, -10.141], [-1.536, 2.506, -10.112], [-4.654, 4.984, -8.582], [-7.779, 4.978, -8.572], [-7.768, 3.072, -8.591], [-4.666, 3.081, -8.571], [-1.556, 4.984, -8.4], [-1.54, 3.104, -8.385], [-6.215, 0.594, -7.688], [-6.215, 2.501, -7.664], [-3.145, 0.604, -7.608], [-9.285, 0.603, -7.6], [-3.14, 2.501, -7.596], [-9.278, 2.497, -7.587], [-6.211, 0.017, -5.855], [-6.214, 3.083, -5.859], [-3.118, 0.012, -5.812], [-3.114, 3.091, -5.816], [0.01, 0.011, -5.808], [0.011, 3.091, -5.812], [-7.765, 2.501, -4.931], [-7.765, 0.602, -4.931], [-4.659, 2.501, -4.931], [-4.659, 0.602, -4.931], [-1.553, 2.501, -4.931], [-1.553, 0.602, -4.931], [-4.659, 0.014, -3.138], [-4.659, 3.089, -3.138], [-1.553, 0.014, -3.138], [-1.553, 3.089, -3.138], [-7.765, 0.014, -3.138], [-7.765, 3.089, -3.138], [-6.212, 2.501, -2.242], [-6.212, 0.602, -2.242], [-3.106, 2.501, -2.242], [-3.106, 0.602, -2.242], [0.0, 2.501, -2.242], [0.0, 0.602, -2.242], [-3.106, 0.014, -0.448], [-3.106, 3.089, -0.448], [0.0, 0.014, -0.448], [0.0, 3.089, -0.448], [-6.212, 0.014, -0.448], [-6.212, 3.089, -0.448], [-4.659, 2.501, 0.448], [-4.659, 0.602, 0.448], [-1.553, 2.501, 0.448], [-1.553, 0.602, 0.448], [-7.765, 2.501, 0.448], [-7.765, 0.602, 0.448], [-1.553, 0.014, 2.242], [-1.553, 3.089, 2.242], [-7.765, 0.014, 2.242], [-7.765, 3.089, 2.242], [-4.659, 0.014, 2.242], [-4.659, 3.089, 2.242], [-3.106, 2.501, 3.138], [-3.106, 0.602, 3.138], [0.0, 2.501, 3.138], [0.0, 0.602, 3.138], [-6.212, 2.501, 3.138], [-6.212, 0.602, 3.138], [0.0, 0.014, 4.931], [0.0, 3.089, 4.931], [-6.212, 0.014, 4.931], [-6.212, 3.089, 4.931], [-3.106, 0.014, 4.931], [-3.106, 3.089, 4.931], [-1.542, 2.499, 5.809], [-1.542, 0.606, 5.811], [-7.764, 2.505, 5.855], [-7.767, 0.598, 5.858], [-4.67, 2.5, 5.813], [-4.667, 0.605, 5.816], [-1.511, 4.986, 7.586], [-4.69, 4.991, 7.597], [-1.518, 3.092, 7.6], [-4.695, 3.093, 7.609], [-7.766, 4.99, 7.664], [-7.765, 3.084, 7.688], [-3.09, 0.62, 8.385], [-3.106, 2.501, 8.401], [-6.217, 0.597, 8.572], [-9.319, 0.589, 8.591], [-0.011, 2.495, 8.572], [-6.204, 2.5, 8.584], [-3.085, 4.997, 10.113], [-3.119, 3.128, 10.142], [-6.183, 4.998, 10.392], [-0.015, 4.984, 10.417], [-0.047, 3.082, 10.428], [-6.19, 3.088, 10.473], [-4.573, 0.593, 11.086], [-1.728, 2.552, 11.202], [-1.613, 0.621, 11.227], [-4.512, 2.457, 11.227], [-7.794, 2.428, 11.263], [-7.752, 0.572, 11.301], [-3.276, 0.229, 12.606], [-0.874, 1.068, 13.227], [-6.117, 3.7, 13.34], [-3.099, 2.842, 13.55], [-7.614, 1.21, 13.565], [-9.085, 3.608, 14.402], [-4.884, 1.263, 14.537], [-2.302, 4.898, 15.266], [-6.958, 2.463, 15.753], [-9.205, 1.119, 15.817], [-6.74, 4.863, 15.861], [-4.525, 3.644, 15.844], [-2.015, 2.393, 15.909], [-4.418, 1.201, 17.365], [-9.158, 3.687, 17.368], [-2.917, 3.718, 17.848], [-7.589, 1.19, 17.88], [-1.372, 1.19, 18.429], [-6.022, 3.693, 18.429], [-5.988, 1.264, 19.951], [-1.332, 3.746, 19.953], [-3.743, 5.086, 19.952], [-8.508, 2.465, 19.95], [-3.714, 2.524, 19.954], [-8.299, 4.866, 19.955], [-1.371, 1.192, 21.478], [-6.023, 3.693, 21.478], [-2.918, 3.716, 22.058], [-7.587, 1.19, 22.023], [-4.415, 1.203, 22.538], [-9.153, 3.69, 22.536]]}, "structure_relaxed_in_r2scan": {"lattice_angstrom": [[0.0, 4.974, 0.0], [-9.318, 0.0, 0.0], [-1.535, 2.501, 40.01]], "species": ["Ir", "Ir", "Ir", "Ir", "Ir", "Ir", "Mg", "Mg", "Ir", "Ir", "Mg", "Mg", "Mg", "N", "Al", "Al", "N", "Al", "N", "N", "N", "Al", "Al", "N", "Al", "Al", "Al", "N", "N", "Al", "N", "N", "Al", "N", "N", "Al", "Al", "Al", "N", "Al", "N", "Al", "N", "Al", "N", "Al", "N", "Al", "N", "Al", "N", "Al", "N", "Al", "N", "Al", "N", "Al", "N", "Al", "N", "Al", "N", "Al", "N", "Al", "N", "Al", "N", "Al", "N", "Al", "N", "Al", "N", "Al", "N", "Al", "N", "Al", "N", "Al", "N", "Al", "N", "Al", "N", "Al", "N", "Al", "N", "Al", "N", "Al", "N", "Al", "N", "Al", "Al", "N", "N", "Al", "N", "N", "Al", "N", "N", "Al", "Al", "Al", "N", "Al", "Al", "N", "N", "N", "Al", "N", "Al", "Al", "N", "Mg", "Mg", "Mg", "Ir", "Ir", "Mg", "Mg", "Ir", "Ir", "Ir", "Ir", "Ir", "Ir", "Mg", "Mg", "Ir", "Ir", "Mg", "Mg", "Ir", "Ir", "Ir", "Ir", "Ir", "Ir", "Mg", "Mg", "Ir", "Ir", "Mg", "Mg"], "cartesian_positions_angstrom": [[-0.554, 4.749, -15.94], [-3.047, 1.052, -15.88], [-5.301, 2.266, -15.806], [-7.722, 3.523, -15.796], [-5.422, 4.83, -15.805], [-0.774, 2.287, -15.272], [-3.331, 3.621, -14.622], [-7.555, 1.016, -14.408], [-6.064, 3.627, -13.505], [-1.608, 0.295, -13.563], [-4.553, 1.079, -13.376], [-8.668, 3.507, -13.224], [-1.753, 2.658, -12.595], [-6.204, 3.064, -11.289], [-6.254, 4.916, -11.257], [-2.951, 4.946, -11.235], [-0.063, 3.092, -11.222], [-0.186, 0.053, -11.218], [-3.01, 3.089, -11.058], [-4.643, 0.599, -10.472], [-7.821, 0.594, -10.425], [-7.785, 2.494, -10.414], [-4.625, 2.51, -10.4], [-1.561, 0.64, -10.133], [-1.528, 2.509, -10.103], [-4.652, 4.983, -8.597], [-7.781, 4.986, -8.58], [-7.77, 3.083, -8.583], [-4.668, 3.081, -8.567], [-1.555, 4.989, -8.405], [-1.534, 3.11, -8.374], [-6.211, 0.592, -7.686], [-6.217, 2.5, -7.67], [-3.148, 0.605, -7.606], [-9.284, 0.602, -7.595], [-3.138, 2.503, -7.603], [-9.275, 2.497, -7.587], [-6.212, 0.016, -5.86], [-6.214, 3.082, -5.859], [-3.119, 0.012, -5.818], [-3.115, 3.09, -5.816], [0.011, 0.01, -5.811], [0.012, 3.091, -5.808], [-7.765, 2.501, -4.931], [-7.765, 0.602, -4.931], [-4.659, 2.501, -4.931], [-4.659, 0.602, -4.931], [-1.553, 2.501, -4.931], [-1.553, 0.602, -4.931], [-4.659, 0.014, -3.138], [-4.659, 3.089, -3.138], [-1.553, 0.014, -3.138], [-1.553, 3.089, -3.138], [-7.765, 0.014, -3.138], [-7.765, 3.089, -3.138], [-6.212, 2.501, -2.242], [-6.212, 0.602, -2.242], [-3.106, 2.501, -2.242], [-3.106, 0.602, -2.242], [0.0, 2.501, -2.242], [0.0, 0.602, -2.242], [-3.106, 0.014, -0.448], [-3.106, 3.089, -0.448], [0.0, 0.014, -0.448], [0.0, 3.089, -0.448], [-6.212, 0.014, -0.448], [-6.212, 3.089, -0.448], [-4.659, 2.501, 0.448], [-4.659, 0.602, 0.448], [-1.553, 2.501, 0.448], [-1.553, 0.602, 0.448], [-7.765, 2.501, 0.448], [-7.765, 0.602, 0.448], [-1.553, 0.014, 2.242], [-1.553, 3.089, 2.242], [-7.765, 0.014, 2.242], [-7.765, 3.089, 2.242], [-4.659, 0.014, 2.242], [-4.659, 3.089, 2.242], [-3.106, 2.501, 3.138], [-3.106, 0.602, 3.138], [0.0, 2.501, 3.138], [0.0, 0.602, 3.138], [-6.212, 2.501, 3.138], [-6.212, 0.602, 3.138], [0.0, 0.014, 4.931], [0.0, 3.089, 4.931], [-6.212, 0.014, 4.931], [-6.212, 3.089, 4.931], [-3.106, 0.014, 4.931], [-3.106, 3.089, 4.931], [-1.542, 2.497, 5.812], [-1.541, 0.604, 5.808], [-7.764, 2.502, 5.86], [-7.767, 0.594, 5.86], [-4.671, 2.498, 5.818], [-4.668, 0.603, 5.816], [-1.511, 4.985, 7.588], [-4.692, 4.99, 7.604], [-1.517, 3.091, 7.595], [-4.699, 3.091, 7.607], [-7.768, 4.988, 7.672], [-7.765, 3.082, 7.685], [-3.088, 0.624, 8.375], [-3.106, 2.503, 8.406], [-6.218, 0.598, 8.57], [-9.322, 0.596, 8.584], [-0.015, 2.499, 8.581], [-6.205, 2.5, 8.596], [-3.08, 4.996, 10.105], [-3.113, 3.127, 10.134], [-6.177, 4.996, 10.401], [-0.019, 4.982, 10.416], [-0.055, 3.083, 10.425], [-6.194, 3.084, 10.473], [-4.563, 0.602, 11.061], [-1.737, 2.541, 11.22], [-1.615, 0.606, 11.224], [-4.503, 2.46, 11.238], [-7.806, 2.432, 11.259], [-7.754, 0.58, 11.291], [-3.301, 0.174, 12.597], [-0.898, 1.026, 13.226], [-6.104, 3.575, 13.376], [-3.154, 2.785, 13.567], [-7.613, 1.147, 13.508], [-9.102, 3.511, 14.412], [-4.882, 1.143, 14.621], [-2.325, 4.788, 15.273], [-6.968, 2.351, 15.807], [-9.269, 1.046, 15.802], [-6.848, 4.761, 15.809], [-4.594, 3.548, 15.883], [-2.097, 2.277, 15.942], [-4.472, 1.142, 17.448], [-9.223, 3.609, 17.395], [-2.958, 3.688, 17.875], [-7.669, 1.093, 17.9], [-1.425, 1.129, 18.486], [-6.122, 3.632, 18.483], [-6.062, 1.172, 20.005], [-1.404, 3.645, 20.005], [-3.754, 5.047, 20.007], [-8.512, 2.38, 20.008], [-3.842, 2.506, 20.007], [-8.431, 4.801, 20.011], [-1.422, 1.13, 21.527], [-6.119, 3.634, 21.529], [-2.953, 3.688, 22.137], [-7.662, 1.096, 22.116], [-4.469, 1.145, 22.562], [-9.219, 3.611, 22.621]]}}], "notes_on_the_results": {"notes": ["the search could add or remove atoms at the chemical potentials given, as if from a reservoir, and the interface energy includes what that gained; had the two crystals been their only source, with pure elements left over, the same cells would give 2.54 J/m², or less if those elements reacted in turn"]}, "run_times": ["structure search with the learned potential PET-MAD (152 atoms): 642 s on 16 vCPUs (AMD EPYC).", "r²SCAN relaxation in our DFT code (152 atoms): 341 s on 16 vCPUs (Intel Xeon).", "r²SCAN single point in our DFT code (152 atoms): 754 s on 16 vCPUs (Intel Xeon)."]}